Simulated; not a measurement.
{"formula": "V6O7F5", "space_group": "Pm", "property": "plasma frequency and Fermi velocity", "method": {"name": "r²SCAN+U (U = 1 eV on V)", "program": "The DFT code and BoltzTraP2 26.3.1", "known_error": "In our tests on 28 metals, its plasma frequencies missed the measured ones by 13% in the median and were mostly too high, most of all in the magnets Fe and FeSn, at 1.7 and 2.6 times the measured."}, "notes": ["BoltzTraP2 interpolated the bands from 808 irreducible k-points. The sums over the Fermi surface are at 300 K, without spin–orbit coupling. The plasma frequency is Drude's, unscreened. All electrons are taken to have one mean free path λ, which isn't calculated. Correlations that make electrons heavier are left out.", "These figures depend on the U, and this method can leave a real Mott insulator metallic.", "These are the figures of the magnetic order that is given, and can change much with that order.", "The remaining notes are on the crystal's structure and ground state.", "r²SCAN+U can choose the wrong magnetic order, or give one to a crystal that really has none."], "caution": "Some of these results are doubtful; see the notes after them.", "values": {"plasma_frequency_eV": 0.89, "rms_fermi_velocity_1e5_m_per_s": 1.1, "resistivity_times_mean_free_path_1e-16_ohm_m2": 73.1, "lowest_plasma_frequency_eV": 0.55, "highest_plasma_frequency_eV": 1.33, "resistivity_times_mean_free_path_along_best_axis_1e-16_ohm_m2": 36.3, "resistivity_times_mean_free_path_along_worst_axis_1e-16_ohm_m2": 177, "spin_polarisation_of_current_percent": 100}, "structure": {"cell": {"a": 4.601, "b": 9.134, "c": 4.605, "beta": 92.67}, "sites": [["V", "1a", 0, 0, 0], ["V", "1b", 0.4518, 0.5, 0.4853], ["V", "2c", 0.4268, 0.1767, 0.5083], ["V", "2c", 0.9608, 0.3263, 0.9787], ["O", "1a", 0.2664, 0, 0.3102], ["O", "2c", 0.1481, 0.1676, 0.7983], ["O", "2c", 0.2446, 0.3407, 0.2871], ["O", "2c", 0.6497, 0.3388, 0.6871], ["F", "1a", 0.6494, 0, 0.715], ["F", "1b", 0.1497, 0.5, 0.7879], ["F", "1b", 0.7536, 0.5, 0.1755], ["F", "2c", 0.755, 0.1648, 0.1962]], "relaxed_in": "r²SCAN+U (U = 1 eV on V)", "starting_structure": "a calculated one from the Materials Project"}, "ground_state": {"method": "r²SCAN+U", "program": "dft", "energy_above_hull_meV_per_atom": 26, "magnetic_order": "ferromagnetic"}, "notes_on_the_results": {"notes": ["The plasma frequency is 1.33 eV at 11° from [101], 0.58 at 11° from [10−1] and 0.55 along b, with a root mean square of 0.89.", "The resistivity times λ is 36.3 × 10⁻¹⁶ Ω m² at 14° from [101], 128 at 14° from [10−1] and 177 along b, with a harmonic mean of 73.1.", "The mean plasma frequency is 0.89 eV for the majority spin and 0.00 eV for the minority spin, which add in squares. In these sums the two spins have 0.27 and 0.00 states per eV and atom. With one relaxation time, the current's spin polarisation is 100%, in favour of the majority spin.", "In this method it has few carriers, whose number rests on a slight overlap of the bands, so these figures are only rough.", "The remaining notes are on the crystal's structure and ground state.", "The crystal comes out as a metal with its U, which suits insulators: a U favours moments, and an order of charges or orbitals that would open a gap can be missed."]}, "run_times": {"this_property": ["r²SCAN+U single point with band energies, 5 runs (18 atoms, 504 k-points, spin-polarised): from 71 s (bands at 130 k-points) to 4.8 min (bands at 808 k-points) on 16 vCPUs (Intel Xeon), summing to 13 min.", "BoltzTraP2, band interpolation and Boltzmann transport, 3 runs (18 atoms, 5 bands): from 3 s (318 irreducible k-points) to 5 s (808 irreducible k-points) on 4 vCPUs (AMD EPYC), summing to 12 s.", "Together these used 3.5 vCPU-hours."]}}